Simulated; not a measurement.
{"formula": "SrMgIr2Ga2", "space_group": "P-3m1", "property": "Mössbauer parameters", "of": {"nucleus": "193Ir"}, "method": {"name": "r²SCAN", "program": "dft", "known_error": "These runs use's own PAW data, which differ from the ground state's."}, "notes": ["Spin–orbit coupling is left out, which can move the gradients at and beside Ir. In our tests it moved some heavy elements' by next to nothing, and Bi's in Bi₂Se₃ by over half."], "values": {"sites": {"Ir": {"isomer_shift_mm_per_s": 0.24, "quadrupole_splitting_mm_per_s": -0.2, "Vzz_1e21_V_per_m2": -1.32, "asymmetry": 0, "Vzz_axis": "along c (towards a neighbouring Ga)"}}}, "structure": {"cell": {"a": 4.309, "c": 7.313}, "sites": [["Sr", "1a", 0, 0, 0], ["Mg", "1b", 0, 0, 0.5], ["Ir", "2d", "1/3", "2/3", 0.3468], ["Ga", "2d", "1/3", "2/3", 0.7008]], "relaxed_in": "r²SCAN", "starting_structure": "a calculated one from the Alexandria database"}, "ground_state": {"method": "r²SCAN", "program": "dft", "energy_above_hull_meV_per_atom": 23, "magnetic_order": "none"}, "notes_on_the_results": {"notes": ["The parameters are for atoms at rest. Velocities are for the γ ray of 73 keV. The splitting has the sign of eQVzz, for the ground level's tabulated quadrupole moment Q of +751 mb (Stone, IAEA, INDC(NDS)-0833, 2021).", "By Löwdin's projections in the DFT code, Ir's d orbitals hold 8.31 electrons, and dxy + dx²−y² − (dxz + dyz)/2 − dz² is +0.03, with z along the axis of Vzz. These counts move charge from anions to cations, so they compare only between sites with like neighbours, and to about 0.03 electron. A positive imbalance makes Vzz more positive, but uneven p orbitals, which aren't counted, often outweigh it.", "The isomer shift is against Ir metal, from the density at the nucleus by a straight line that is fitted to the measured shifts of 7 sites. So few sites make the known error itself unsure, and five of them are complex ions, which we calculated in salts of our own choice."]}, "run_times": {"this_property": ["r²SCAN single point with electric field gradients (6 atoms, 3,600 k-points): 48 s on 4 vCPUs (Intel Xeon).", "r²SCAN single point with electric field gradients on a coarser k-mesh as a check (6 atoms, 1,944 k-points): 32 s on 4 vCPUs (Intel Xeon).", "r²SCAN single point (6 atoms, 972 k-points): 19 s on 4 vCPUs (AMD EPYC).", "Together these used 6.6 vCPU-minutes."]}}